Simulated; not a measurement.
{"formula": "Sm2CoMnO6", "space_group": "P2_1/c", "property": "refractive index and optical absorption", "method": {"name": "r²SCAN+U by independent particles, moved to HSE06's gap, without excitons, local fields, phonons or spin–orbit coupling", "program": "our DFT code", "known_error": "We have no test on magnets or with 4f electrons held in the core, and in our tests on 54 other crystals with direct gaps over 1.2 eV, it missed the refractive index measured below the gap by 3% on average."}, "notes": ["In a magnet one shift for all transitions is crude, and those within an ion's own shell, which colour many such crystals, are missing. The 4f electrons of Sm are held in the core, so every transition from or to them is missing, and the real crystal can absorb light below these onsets.", "The onsets share the error of HSE06's gap. In our tests on 44 magnetic insulators of 3d metals, HSE06 missed the measured gap, mostly an edge of absorption, by 0.7 eV on average, and was usually too wide.", "Coordinates of k are in the reciprocal axes of the conventional cell.", "The remaining notes are on the crystal's structure and ground state.", "Sm is calculated as trivalent, with its 4f electrons held in the core, so their moment and levels are left out. Its PAW file is pslibrary's, regenerated with an added f projector that was set by agreement with VASP.", "Sm's empty 4f level may really lie below the conduction band, and narrow the gap.", "In our tests on oxides, the gap in r²SCAN with a U missed measured ones by 0.5 eV on average, and was about as often too wide as too narrow.", "r²SCAN+U can choose the wrong magnetic order, or give one to a crystal that really has none."], "values": {"refractive_index_at_long_wavelengths": 2.37, "electronic_permittivity": 5.6, "refractive_index_at_589_nm": 2.55, "refractive_index_at_589_nm_by_polarisation": {"at 16° from c": 2.53, "at 19° from a": 2.55, "along b": 2.58}, "birefringence_at_long_wavelengths": 0.038, "birefringence_at_589_nm": 0.05, "abbe_number": 7.3, "onset_of_direct_absorption_at_1_per_μm_eV": 3.02, "onset_above_band_gap_eV": 0.44, "onset_of_direct_absorption_at_10_per_μm_eV": 3.06, "direct_absorption_at_589_nm_per_μm": 0, "efficiency_of_an_ideal_solar_cell_0.5_μm_thick_by_direct_absorption_percent": 3.6}, "structure": {"cell": {"a": 5.343, "b": 5.582, "c": 9.304, "beta": 124.99}, "sites": [["Sm", "4e", 0.2339, 0.0622, 0.7495], ["Co", "2a", 0, 0, 0], ["Mn", "2d", 0.5, 0, 0.5], ["O", "4e", 0.1655, 0.1932, 0.4539], ["O", "4e", 0.2601, 0.7146, 0.4497], ["O", "4e", 0.3516, 0.0264, 0.2591]], "relaxed_in": "r²SCAN+U (U = 2.3 eV on Co and 1.7 eV on Mn)", "starting_structure": "a calculated one from the Materials Project"}, "ground_state": {"method": "r²SCAN+U", "program": "our DFT code", "energy_above_hull_meV_per_atom": 0, "magnetic_order_without_4f_moments": "ferromagnetic"}, "notes_on_the_results": {"notes": ["Every transition is moved up by 0.93 eV, which makes the least direct gap 3.02 eV, as in HSE06. The band gap in HSE06 is 2.58 eV, and without a phonon or the flip of a spin nothing is absorbed between the two.", "The transition across r²SCAN+U's least direct gap, at the zone-boundary point k = (0, 0.5, 0.5), is weak: its Kane energy 2|p|²/m is 0.95 eV, as a mean over polarisations. Several states lie at each end, and the Kane energy is summed over those at one end. The first transition at that point whose mean Kane energy is 1 eV or more lies 0.18 eV higher. But absorption is strong just above that gap, so the transition across the least direct gap doesn't describe the edge.", "The polarisations' onsets lie close together: their spread, from where one reaches 1 per μm to where all do, is 0.02 eV.", "Up to 10 eV, the mean ε₂, smoothed, has peaks of 7.7 at 3.2 eV, 3.8 at 5.5 eV and 6.1 at 8.8 eV.", "Sunlight (AM1.5G) offers 5.2 mA/cm² above the band gap of 2.58 eV, of which a film 500 nm thick on a mirror, with no reflection at its front, absorbs 1.8 by direct transitions. With only the radiative loss of a perfect absorber with that gap, a film's efficiency would be 3.6%."]}, "run_times": {"this_property": ["Our DFT code, HSE06 single point with band energies, with its SCF unconverged (20 atoms, 36 k-points, bands at 8 k-points, spin-polarised): 2.0 min on 16 vCPUs (AMD EPYC).", "Our DFT code, HSE06 single point with band energies (20 atoms, 36 k-points, bands at 8 k-points, spin-polarised): 8.3 min on 16 vCPUs (AMD EPYC).", "Our DFT code, r²SCAN+U single point with independent-particle optics, 2 runs (20 atoms, 200 k-points, spin-polarised): 77 s (1 k-point for the optics, 68 empty bands) and 21 min (93 empty bands) on 16 vCPUs (AMD EPYC).", "Together these used 8.6 vCPU-hours."]}}